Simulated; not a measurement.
{"material": "amorphous SiO₂/largely crystalline HfO₂ with an oxide layer of Nb", "family": "dipole layers between amorphous silica and largely crystalline hafnia", "design": {"dopant": "Nb", "codopant": null, "share": 50}, "added_cations_1e14_per_cm2": {"Nb": 7.26}, "method": "Learned potentials made this structure. NEP89 quenched the two films, and PET-MAD relaxed them, and then, with every mass set to 25 u, melted the middle of the stack at 5000 K, held it at 3200 K for 4.5 ps, cooled it to 1400 K in 9 ps and then to 100 K, and relaxed it. r²SCAN at 500 eV (PAW, Γ point, dipole correction) then relaxed it for up to 12 steps, towards 0.12 eV/Å. Atoms tagged 0 stayed where the potentials put them, and those tagged 2 moved as one body. The undoped stacks' and crystalline oxides' values were calculated beforehand in the DFT code, with the same PAW files. A threshold shift is the vacuum step of a blank, which is the same stack with a layer of HfO₂, less this stack's.", "check_against_measurements": "This method missed its check: for six elements, differences between mean shifts were 0.32 V off, where 0.25 was allowed and predicting no change gives 0.44. That supports a large change's direction, and not its size. The other quantities are unchecked. No measured shift was compared for Nb.", "limits": "There is no silicon channel, gate metal or fixed charge, and the layer was put at the interface by hand. The potentials have no explicit long-range electrostatics. PET-MAD's energies favour large dipoles more than r²SCAN's do, so it probably exaggerates differences between layers. The slab's free faces can set its gap. The melt's height is fixed by an assumed volume for each oxide, which the added thickness mostly repeats.", "note": "This is one small glass. Its step scatters from glass to glass by 0.6 to 1.2 V, depending on the layer, so only the mean of many is a prediction. A state's shares are as the DFT code divides it among the atoms, and another division would give other shares.", "zero_of_the_shifts": "The blank only adds HfO₂ to HfO₂, which should shift nothing, yet its vacuum step lies 0.26 ± 0.05 V from that of the stack with no layer, for an unknown cause. So the zero of these shifts is unsure by about that much, and those from the blank were mostly more negative than the measured ones. This layer's mean shift is negative from the blank and positive from the stack with no layer, so the calculation doesn't show which way it moves a threshold.", "threshold_shift_of_all_cells_V": {"mean": -0.194, "standard_error": 0.054, "cells": 128, "mean_from_the_stack_with_no_layer": 0.071}, "r2SCAN": {"vacuum_step_hafnia_less_silica_eV": -0.44, "slab_gap_eV": 2.926, "highest_filled_state_shares": {"O": 0.95, "Si": 0.0, "Hf": 0.04, "Nb": 0.01}, "lowest_empty_state_shares": {"O": 0.33, "Si": 0.01, "Hf": 0.01, "Nb": 0.65}, "threshold_shift_V": -0.014, "largest_force_left_eV_per_angstrom": 0.179, "dopants": {"Nb": {"effective_coordination_number": 5.02, "oxygen_bond_angstrom": 1.949, "share_of_its_oxygens_on_Si": 0.27, "share_of_its_oxygens_on_Hf": 0.4}}, "Si_O_Si_bridges": 44, "oxygens_on_one_Si": 8, "O_O_bonds": 0}, "structure_from_the_learned_potentials": {"cell_angstrom": [10.5, 10.5, 30.0], "elements": "O O Si Si Si O O O Si O O Si O O Si O Si O Si Si O O O O O Si O Si O O O O Si O Si Si O O Si O O O O Si O O O O O O Si O O Si O O O O O O Si O Si O Si Si O O O Si Si O O O O O O O Hf O O Hf O Hf O Hf Hf O Hf O Hf Hf O O Hf O O O Hf O O O O O O Hf O O Hf O O Hf O O Hf O Hf O Hf O Hf Hf Hf O Hf O Hf O O O Hf O O O O O O O O O Hf O O Hf O Nb O Nb O O O O O O Nb O O O O Nb O O O Nb Nb Nb O O O O O Nb", "tags": "1110001110011001101110100001111000000010001001111010111100111110101110002211112111212211122112112221222112211121111121111221221112121211221111121111111111111111111111111111", "positions_angstrom": [[6.047, 0.67, 10.868], [9.584, 0.399, 10.831], [0.602, 6.126, 10.96], [5.177, 0.056, 6.859], [10.236, 8.836, 7.245], [8.065, 0.122, 8.558], [3.388, 3.833, 12.866], [1.243, 0.237, 12.506], [5.514, 0.876, 12.385], [1.141, 4.42, 7.638], [4.697, 5.555, 5.678], [10.256, 3.952, 12.658], [6.485, 10.419, 13.258], [2.021, 5.082, 5.274], [1.091, 3.98, 6.072], [1.824, 6.454, 11.95], [2.669, 10.052, 12.074], [6.965, 6.523, 6.822], [8.989, 9.924, 9.697], [4.792, 3.959, 9.245], [1.191, 6.302, 9.475], [5.476, 10.496, 8.422], [8.131, 6.736, 9.2], [4.266, 1.364, 6.46], [8.49, 2.088, 6.829], [3.159, 6.142, 5.804], [2.283, 10.496, 5.488], [5.302, 1.15, 9.533], [0.024, 4.636, 11.21], [1.205, 1.766, 10.35], [5.101, 4.253, 10.809], [9.384, 10.019, 6.449], [2.674, 8.983, 6.002], [4.204, 9.258, 6.579], [2.622, 1.268, 6.472], [8.585, 3.684, 6.485], [8.774, 4.814, 7.666], [2.877, 6.382, 7.391], [2.366, 0.911, 9.626], [6.706, 0.15, 6.252], [2.934, 7.616, 5.12], [1.292, 8.655, 6.834], [1.133, 1.724, 17.722], [8.154, 0.487, 6.98], [1.854, 2.555, 5.894], [8.09, 8.881, 10.566], [3.216, 4.442, 9.119], [3.953, 0.43, 12.524], [3.782, 1.575, 9.963], [9.471, 7.399, 7.052], [4.949, 3.893, 12.373], [7.084, 4.106, 5.894], [7.421, 6.355, 11.535], [0.291, 1.178, 11.559], [5.691, 2.586, 8.96], [5.822, 7.902, 12.806], [10.009, 3.853, 5.639], [5.543, 4.683, 8.042], [2.904, 8.64, 12.826], [9.904, 7.174, 11.174], [8.373, 7.296, 10.66], [7.249, 3.817, 18.402], [2.087, 7.321, 13.266], [2.164, 1.002, 8.032], [6.576, 6.452, 12.895], [2.068, 5.464, 8.454], [10.19, 2.357, 12.466], [2.508, 9.966, 10.425], [5.63, 2.459, 12.751], [8.352, 6.4, 7.684], [6.032, 5.204, 6.568], [10.206, 9.215, 8.825], [9.279, 3.328, 23.235], [1.773, 10.189, 22.616], [4.009, 0.263, 18.562], [9.861, 6.851, 19.233], [5.205, 7.539, 15.222], [4.828, 3.84, 20.306], [3.216, 8.589, 23.065], [5.695, 5.127, 13.122], [7.61, 4.459, 21.215], [8.622, 8.569, 19.524], [9.857, 8.672, 24.88], [5.84, 3.776, 22.071], [1.804, 1.594, 24.541], [2.984, 1.552, 22.878], [5.604, 3.716, 16.846], [4.384, 6.795, 19.61], [4.789, 1.906, 19.395], [4.033, 3.371, 23.031], [8.59, 1.41, 23.031], [5.716, 10.094, 17.571], [4.33, 3.822, 15.311], [6.714, 4.745, 23.776], [5.87, 10.456, 21.876], [4.966, 5.764, 22.06], [9.67, 7.022, 22.994], [7.116, 7.735, 24.806], [5.841, 6.609, 23.855], [5.86, 9.888, 15.652], [9.784, 10.164, 22.74], [1.408, 3.544, 22.742], [1.884, 8.64, 24.695], [9.865, 1.724, 21.402], [1.911, 6.874, 18.93], [0.53, 6.915, 24.455], [1.627, 6.804, 22.756], [1.886, 1.676, 20.982], [5.889, 7.342, 20.828], [10.031, 5.063, 17.777], [1.796, 5.02, 24.764], [3.314, 8.822, 19.287], [1.474, 9.903, 19.067], [4.251, 8.497, 17.442], [8.065, 1.884, 18.644], [4.434, 1.322, 21.254], [8.623, 5.232, 22.996], [7.398, 6.774, 19.562], [0.693, 3.327, 20.724], [1.798, 2.893, 15.572], [0.481, 0.055, 20.948], [2.927, 5.165, 23.056], [0.416, 3.377, 24.436], [1.841, 7.707, 16.402], [8.286, 8.532, 23.401], [9.799, 1.412, 24.723], [0.899, 6.867, 20.803], [10.102, 5.137, 21.117], [7.345, 9.275, 18.159], [7.283, 10.325, 23.399], [3.484, 5.002, 19.255], [9.82, 5.203, 24.776], [7.518, 9.034, 21.142], [5.3, 8.38, 22.618], [7.335, 6.849, 22.408], [2.64, 8.272, 21.123], [3.845, 6.756, 24.116], [4.211, 0.013, 23.303], [5.093, 9.196, 20.233], [8.834, 4.46, 13.307], [8.579, 5.041, 19.494], [6.741, 1.992, 22.391], [2.354, 5.124, 21.002], [0.591, 10.262, 24.329], [4.065, 3.322, 18.081], [3.787, 7.074, 16.225], [8.531, 9.116, 14.725], [0.179, 0.147, 17.639], [7.562, 6.773, 14.164], [9.732, 3.678, 15.83], [6.624, 1.088, 19.845], [9.098, 1.086, 17.134], [2.89, 6.373, 14.361], [10.378, 8.588, 20.834], [10.21, 8.595, 15.281], [1.739, 5.165, 16.564], [4.438, 5.66, 17.243], [0.889, 4.476, 13.674], [0.669, 7.913, 13.82], [6.605, 8.838, 14.313], [9.798, 6.622, 15.742], [10.055, 8.53, 17.368], [7.115, 4.663, 15.816], [2.629, 4.244, 14.584], [8.72, 5.083, 15.096], [0.763, 3.542, 17.111], [0.56, 10.187, 15.766], [9.483, 0.077, 19.353], [6.108, 1.717, 17.406], [1.602, 3.949, 18.942], [9.583, 3.101, 19.288], [0.514, 6.708, 17.524]]}, "structure_after_r2SCAN": {"cell_angstrom": [10.5, 10.5, 30.0], "elements": "O O Si Si Si O O O Si O O Si O O Si O Si O Si Si O O O O O Si O Si O O O O Si O Si Si O O Si O O O O Si O O O O O O Si O O Si O O O O O O Si O Si O Si Si O O O Si Si O O O O O O O Hf O O Hf O Hf O Hf Hf O Hf O Hf Hf O O Hf O O O Hf O O O O O O Hf O O Hf O O Hf O O Hf O Hf O Hf O Hf Hf Hf O Hf O Hf O O O Hf O O O O O O O O O Hf O O Hf O Nb O Nb O O O O O O Nb O O O O Nb O O O Nb Nb Nb O O O O O Nb", "tags": "1110001110011001101110100001111000000010001001111010111100111110101110002211112111212211122112112221222112211121111121111221221112121211221111121111111111111111111111111111", "positions_angstrom": [[5.973, 0.617, 10.908], [9.592, 0.43, 10.81], [0.546, 6.228, 11.016], [5.177, 0.056, 6.859], [10.236, 8.836, 7.245], [8.065, 0.122, 8.558], [3.503, 3.9, 12.937], [1.172, 0.493, 12.56], [5.461, 0.892, 12.424], [1.141, 4.42, 7.638], [4.697, 5.555, 5.678], [10.154, 4.041, 12.745], [6.355, 10.449, 13.385], [2.021, 5.082, 5.274], [1.091, 3.98, 6.072], [1.606, 6.626, 12.167], [2.546, 10.21, 12.155], [6.965, 6.523, 6.822], [9.0, 9.948, 9.688], [4.796, 3.964, 9.251], [1.279, 6.273, 9.577], [5.476, 10.496, 8.422], [8.081, 6.702, 9.22], [4.266, 1.364, 6.46], [8.49, 2.088, 6.829], [3.159, 6.142, 5.804], [2.283, 10.496, 5.488], [5.28, 1.132, 9.555], [-0.118, 4.792, 11.316], [1.161, 1.878, 10.324], [5.107, 4.302, 10.806], [9.384, 10.019, 6.449], [2.674, 8.983, 6.002], [4.204, 9.258, 6.579], [2.622, 1.268, 6.472], [8.585, 3.684, 6.485], [8.774, 4.814, 7.666], [2.877, 6.382, 7.391], [2.312, 0.969, 9.642], [6.706, 0.15, 6.252], [2.934, 7.616, 5.12], [1.292, 8.655, 6.834], [0.631, 2.134, 17.767], [8.154, 0.487, 6.98], [1.854, 2.555, 5.894], [8.023, 8.948, 10.5], [3.22, 4.425, 9.096], [3.881, 0.521, 12.573], [3.757, 1.579, 9.955], [9.471, 7.399, 7.052], [5.036, 3.932, 12.372], [7.084, 4.106, 5.894], [7.403, 6.606, 11.688], [0.21, 1.328, 11.536], [5.692, 2.578, 9.01], [5.616, 7.919, 13.102], [10.009, 3.853, 5.639], [5.543, 4.683, 8.042], [2.642, 8.832, 12.991], [9.882, 7.327, 11.07], [8.322, 7.379, 10.645], [6.711, 4.32, 18.729], [1.74, 7.58, 13.457], [2.164, 1.002, 8.032], [6.527, 6.57, 13.036], [2.068, 5.464, 8.454], [9.982, 2.48, 12.38], [2.386, 10.056, 10.508], [5.668, 2.477, 12.727], [8.352, 6.4, 7.684], [6.032, 5.204, 6.568], [10.206, 9.215, 8.825], [8.614, 3.818, 23.605], [1.109, 10.679, 22.987], [3.521, 0.67, 18.783], [9.169, 7.243, 19.479], [4.817, 7.722, 15.579], [4.224, 4.283, 20.614], [2.551, 9.079, 23.435], [5.791, 5.145, 13.12], [6.94, 4.972, 21.586], [7.955, 9.014, 19.874], [9.193, 9.162, 25.25], [5.17, 4.249, 22.438], [1.139, 2.084, 24.912], [2.32, 2.042, 23.249], [5.279, 4.236, 17.222], [3.698, 7.296, 19.943], [4.23, 2.33, 19.704], [3.368, 3.861, 23.401], [7.926, 1.9, 23.401], [5.148, 10.561, 17.665], [4.266, 4.627, 15.477], [6.05, 5.235, 24.146], [5.201, 10.94, 22.26], [4.291, 6.246, 22.422], [9.005, 7.512, 23.364], [6.452, 8.225, 25.176], [5.176, 7.099, 24.225], [5.43, 10.138, 15.766], [9.12, 10.654, 23.11], [0.744, 4.034, 23.112], [1.22, 9.13, 25.065], [9.218, 2.188, 21.788], [1.223, 7.643, 19.365], [-0.134, 7.405, 24.825], [0.963, 7.294, 23.126], [1.215, 2.136, 21.41], [5.212, 7.826, 21.202], [9.924, 5.344, 18.217], [1.132, 5.51, 25.134], [2.71, 9.296, 19.634], [0.865, 10.482, 19.42], [3.629, 8.867, 17.681], [7.539, 2.283, 19.022], [3.778, 1.807, 21.568], [7.959, 5.722, 23.366], [6.744, 7.268, 19.962], [0.063, 3.794, 21.107], [1.945, 3.633, 15.934], [-0.179, 0.533, 21.32], [2.263, 5.655, 23.426], [-0.249, 3.867, 24.806], [1.205, 8.051, 16.571], [7.622, 9.022, 23.772], [9.135, 1.902, 25.093], [0.258, 7.37, 21.182], [9.464, 5.637, 21.497], [6.677, 9.808, 18.507], [6.619, 10.815, 23.769], [2.917, 5.43, 19.553], [9.156, 5.693, 25.146], [6.864, 9.521, 21.487], [4.636, 8.87, 22.988], [6.662, 7.349, 22.781], [1.98, 8.817, 21.494], [3.181, 7.246, 24.487], [3.547, 0.503, 23.673], [4.424, 9.678, 20.646], [8.852, 4.608, 13.545], [7.952, 5.495, 19.919], [6.054, 2.492, 22.824], [1.706, 5.656, 21.301], [-0.073, 10.752, 24.699], [3.622, 3.734, 18.292], [3.431, 7.299, 16.638], [8.147, 9.186, 15.144], [-0.408, 0.534, 17.923], [7.413, 6.816, 14.38], [9.848, 4.181, 16.108], [6.06, 1.663, 20.263], [8.56, 1.514, 17.456], [2.484, 6.622, 14.603], [9.68, 9.054, 21.136], [9.994, 8.864, 15.608], [1.809, 5.835, 17.561], [4.406, 6.105, 17.717], [0.939, 4.352, 13.654], [0.334, 8.174, 14.019], [6.316, 8.98, 14.597], [9.374, 6.899, 16.174], [9.6, 9.017, 17.709], [7.047, 4.604, 16.052], [2.675, 4.599, 14.5], [8.531, 5.296, 15.316], [0.774, 3.978, 17.426], [0.046, 10.576, 16.006], [8.863, 0.568, 19.682], [5.662, 2.115, 17.712], [1.228, 4.079, 19.407], [8.908, 3.592, 19.781], [0.04, 7.089, 17.92]]}, "run_times": ["melt and quench of 2 cells with the learned potential PET-MAD, 64 runs (172 atoms): 2,460 to 5,323 s each on 4 vCPUs (AMD EPYC, Intel Xeon).", "r²SCAN relaxation, 128 runs (172 atoms): 103 to 619 s each on 16 vCPUs (AMD EPYC, Intel Xeon).", "HSE06 single point, 4 runs (172 atoms): 422 to 573 s each on 16 vCPUs (AMD EPYC)."]}